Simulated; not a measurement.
{"formula": "Gd2MnSbO7", "space_group": "Imma", "property": "refractive index and optical absorption", "method": {"name": "r²SCAN+U by independent particles, moved to HSE06's gap, without excitons, local fields, phonons or spin–orbit coupling", "program": "dft", "known_error": "We have no test on magnets, and in our tests on 54 other crystals with direct gaps over 1.2 eV, it missed the refractive index measured below the gap by 3% on average."}, "notes": ["HSE06 can hold up moments and open a false gap in a compound that is really a metal, as many with one d electron or a mixed valence are.", "The onsets share the error of HSE06's gap. In our tests on 44 magnetic insulators of 3d metals, HSE06 missed the measured gap, mostly an edge of absorption, by 0.7 eV on average, and was usually too wide.", "The remaining notes are on the crystal's structure and ground state.", "In our tests on oxides, the gap in r²SCAN with a U missed measured ones by 0.5 eV on average, and was about as often too wide as too narrow.", "r²SCAN+U can choose the wrong magnetic order, or give one to a crystal that really has none."], "caution": "Some of these results are doubtful; see the notes after them.", "structure": {"cell": {"a": 7.121, "b": 7.457, "c": 10.346}, "sites": [["Gd", "4a", 0, 0, 0], ["Gd", "4c", 0.25, 0.25, 0.25], ["Mn", "4d", 0.25, 0.25, 0.75], ["Sb", "4b", 0, 0, 0.5], ["O", "4e", 0, 0.25, 0.1225], ["O", "4e", 0, 0.25, 0.4254], ["O", "4e", 0, 0.25, 0.8278], ["O", "16j", 0.2047, 0.0342, 0.6252]], "relaxed_in": "r²SCAN+U (U = 1.7 eV on Mn)", "starting_structure": "a calculated one from the Materials Project"}, "values": {"refractive_index_at_long_wavelengths": 2.06, "electronic_permittivity": 4.26, "refractive_index_at_589_nm": 2.14, "refractive_index_at_589_nm_by_polarisation": {"along a": 2.22, "along b": 2.08, "along c": 2.12}, "birefringence_at_long_wavelengths": 0.128, "birefringence_at_589_nm": 0.135, "abbe_number": null, "onset_of_direct_absorption_at_1_per_μm_eV": 2.42, "onset_above_band_gap_eV": 0.73, "onset_of_direct_absorption_at_10_per_μm_eV": 3.85, "direct_absorption_at_589_nm_per_μm": 0.036, "efficiency_of_an_ideal_solar_cell_0.5_μm_thick_by_direct_absorption_percent": 9.0}, "ground_state": {"method": "r²SCAN+U", "program": "dft", "energy_above_hull_meV_per_atom": 9, "magnetic_order": "ferrimagnetic", "kind_of_order_is_decided_in_this_method": false}, "notes_on_the_results": {"notes": ["Every transition is moved up by 1.36 eV, which makes the least direct gap 1.70 eV, as in HSE06. That is also its band gap, to within 0.02 eV.", "The transition across r²SCAN+U's least direct gap, at Γ, is forbidden or nearly so: its Kane energy 2|p|²/m is under 0.01 eV. No transition at that point up to 3.0 eV higher has a mean Kane energy of 1 eV.", "Direct absorption that is under 1 per μm, but can still matter in a thick piece, begins at the least direct gap of 1.70 eV.", "Some polarisation reaches 1 per μm at 2.23 eV, and at 3.46 eV all of them do, a spread of 1.23 eV. By axis, it is first reached at 3.46 eV along a, 2.23 eV along b and 2.34 eV along c. In between, the strongest absorption falls back to 1.2 per μm, at 2.37 eV.", "Up to 9 eV, the mean ε₂, smoothed by 0.1 eV, has a peak of 2.0 at 4.1 eV.", "Light of 589 nm lies above the direct gap, so the index there is the real part of a complex one, which we haven't tested and which can change fast with the wavelength. The mean index rises by 0.0344 from 656 to 486 nm, for an Abbe number of 33.2, which doesn't count, since the crystal absorbs at or near those wavelengths.", "Sunlight (AM1.5G) offers 22.6 mA/cm² above the band gap of 1.69 eV, of which a film 500 nm thick on a mirror, with no reflection at its front, absorbs 7.1. With only the radiative loss of a perfect absorber with that gap, a film's efficiency would be 9.0%. That is as uncertain as the absorption near the edge.", "The shift exceeds the gap that it corrects, so the strength of the absorption near the edge is uncertain. Where that absorption is strong, the index is uncertain too, even at long wavelengths. In a magnet one shift for all transitions is crude, and those within an ion's own shell, which colour many such crystals, are missing. If p, d or f levels of Sb form a band edge, spin–orbit coupling mixes them, which can brighten a weak or forbidden transition, though not one that parity forbids, and can shrink the spread between polarisations. r²SCAN+U misplaces the f levels of Gd, so the transitions from or to them are unreliable.", "The remaining notes are on the crystal's structure and ground state.", "The magnetic order is undecided, since the lowest states are too close to rank with confidence."]}, "run_times": {"this_property": ["HSE06 single point with band energies (22 atoms, 3×3×3 k-mesh, bands at 6 k-points, spin-polarised): 89 s on 16 vCPUs (Intel Xeon).", "r²SCAN+U single point with independent-particle optics (22 atoms, 144 k-points, 72-point k-mesh for the optics, 239 bands, k·p interpolation between the k-points, spin-polarised): 2.1 min on 16 vCPUs (Intel Xeon).", "r²SCAN+U single point with independent-particle optics (22 atoms, 144 k-points, 1 k-point for the optics, 84 empty bands, spin-polarised): 2.2 min on 16 vCPUs (Intel Xeon).", "Together these used 93 vCPU-minutes."]}}